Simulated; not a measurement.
{"formula": "EuCuScTe3", "space_group": "Cmcm", "property": "effective masses", "method": {"name": "r²SCAN+rVV10 without spin–orbit coupling or phonons, as the bare bands' conductivity masses, averaged over each edge's carriers at 300 K", "program": "The DFT code and BoltzTraP2 26.3.1", "known_error": "Our tests don't cover masses that fail their checks, or that are from a gap under 0.1 eV."}, "notes": ["r²SCAN+rVV10 puts europium's filled 4f states too high, so the holes here may be theirs where a real crystal's aren't.", "The remaining notes are on the crystal's structure and ground state.", "r²SCAN can make the volume of a compound of divalent Eu 5% too small.", "r²SCAN puts europium's filled 4f states too high, so the real gap may be much wider than r²SCAN's.", "r²SCAN+rVV10 can choose the wrong magnetic order, or give one to a crystal that really has none."], "caution": "Some of these results are doubtful; see the notes after them.", "structure": {"cell": {"a": 4.211, "b": 14.063, "c": 10.856}, "sites": [["Eu", "4c", 0, 0.2423, 0.25], ["Cu", "4c", 0, 0.5302, 0.25], ["Sc", "4a", 0, 0, 0], ["Te", "4c", 0, 0.9206, 0.25], ["Te", "8f", 0, 0.3606, 0.5572]], "relaxed_in": "r²SCAN+rVV10", "starting_structure": "a calculated one from the Alexandria database"}, "values": {"electron_mass_mₑ": null, "hole_mass_mₑ": null}, "ground_state": {"method": "r²SCAN+rVV10", "program": "dft", "energy_above_hull_meV_per_atom": 0, "magnetic_order": "ferromagnetic", "kind_of_order_is_decided_in_this_method": false}, "notes_on_the_results": {"notes": ["Carrier masses, by BoltzTraP2 on the DFT code's bands in r²SCAN+rVV10 without spin–orbit coupling, whose gap is 0.07 eV. They are averaged over the carriers in all of a band edge's valleys at 300 K, with one relaxation time. Below, k is in the reciprocal axes of the conventional cell. The figures in these notes are only a guide, and aren't given as values.", "Electrons, whose edge lies at a point near k = (0, 0.78, 0): 0.43 mₑ along a, 1.25 along c and 1.65 along b, with a harmonic mean of 0.80. Their density-of-states mass, that of one band with both spins which would hold as many carriers as all their valleys do, is 1.05 mₑ. At the edge's own wavevector, the next band of its spin lies 0.43 eV higher. Among the states within 0.1 eV of the edge, that vertical distance falls to about 0.12 eV. The other spin's edge lies about 0.01 eV higher.", "Holes, whose edge lies at Γ: 2.23 mₑ along a, 10.6 along c and 18.3 along b, with a harmonic mean of 5.02. Their density-of-states mass, that of one band with both spins which would hold as many carriers as all their valleys do, is 2.51 mₑ. At the edge's own wavevector, the next band of its spin lies 0.12 eV lower. Among the states within 0.1 eV of the edge, that vertical distance falls to zero. The other spin's edge lies about 0.38 eV lower.", "With a gap under 0.1 eV the masses are unsure, since a slight error in the levels could close it, or change a light mass greatly.", "The remaining notes are on the crystal's structure and ground state.", "The magnetic order is undecided, since the lowest states are too close to rank with confidence."]}, "run_times": {"this_property": ["r²SCAN+rVV10 single point with band energies, 6 runs (12 atoms, 320 k-points, spin-polarised): from 43 s (bands at 42 k-points) to 1.9 min (bands at 116 k-points) on 16 vCPUs (Intel Xeon), summing to 8.2 min.", "BoltzTraP2, band interpolation and Boltzmann transport (12 atoms, 21 bands, 526 irreducible k-points): 23 s on 4 vCPUs (Intel Xeon).", "Together these used 2.2 vCPU-hours."]}}